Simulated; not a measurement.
{"formula": "ZnIn6Sn2", "space_group": "C2/m", "property": "optical response and colour of a metal", "method": {"name": "r²SCAN", "program": "dft", "known_error": "In our tests on 21 metals, its reflectance near 633 nm missed the measured one by 4 percentage points in the median, but by 19 to 28 in copper, TiN and AuAl₂, and in an earlier test by 38 in VN."}, "notes": ["The spectrum is that of independent particles, without local fields or spin–orbit coupling. The free electrons' damping isn't calculated, but taken as 0.1 eV. The transitions between bands are smeared by 0.1 eV, and their lifetimes, which would smooth peaks and dips, are left out.", "A reflectance is a flat surface's at normal incidence, and the colour is that of its mirror reflection in daylight. They and ε are means over polarisations. The film is free-standing and has that mean ε, and the sunlight is AM1.5G. The sphere is far smaller than the wavelength, and a value for a range is a mean over photon energy.", "The lowest plasmon is taken as the first energy at which ε₁ rises through zero with an ε₂ under 2, or under 5 if that zero is sharp. The strongest peak of energy loss can lie far higher. Over 8 eV ε₁ often grazes zero, so the plasmon can be many eV wide, and another zero could have counted. Its energy hasn't been tested against measurement.", "The remaining notes are on the crystal's structure and ground state.", "r²SCAN puts grey tin, the reference for Sn, about 0.1 eV per atom too far below white tin, the metal (against the real difference in Mehl et al., arXiv:2010.07168). So a metal's formation energy can be about 0.1 eV too high for each Sn atom, as our fit to measured intermetallics also finds, with a wide scatter. That changes its energy above the hull only where elemental Sn is a competing phase."], "structure": {"cell": {"a": 16.792, "b": 3.312, "c": 8.343, "beta": 98.93}, "sites": [["Zn", "2a", 0, 0, 0], ["In", "4i", 0.0927, 0, 0.6236], ["In", "4i", 0.2317, 0, 0.3293], ["In", "4i", 0.3381, 0, 0.0345], ["Sn", "4i", 0.4371, 0, 0.7298]], "relaxed_in": "r²SCAN", "starting_structure": "a calculated one from the Alexandria database"}, "values": {"unscreened_plasma_energy_of_free_electrons_eV": 7.47, "least_unscreened_plasma_energy_over_polarisations_eV": 6.68, "polarisation_of_plasmon_and_onset": "in the direction in which the crystal conducts best", "lowest_plasmon_eV": 11.52, "interband_onset_eV": null, "reflectance_percent": {"450 nm": 89, "550 nm": 89, "633 nm": 89, "650 nm": 89}, "permittivity_at_633_nm": {"ε1": -43, "ε2": 19}, "interband_ε2": {"0.5 eV": 246, "0.75 eV": 152, "1 eV": 81, "1.25 eV": 52, "1.5 eV": 38, "2 eV": 17, "3 eV": 5.4, "5 eV": 1.1}, "plasmonic_quality_−ε1/ε2_at_633_nm": 2.3, "colour_CIELAB": {"L*": 96, "a*": 0, "b*": 0, "C*": 0}, "sunlight_absorbed_by_an_opaque_piece_percent": 11, "daylight_through_a_10_nm_film_percent": 13, "width_of_hyperbolic_range_eV": 0.0, "absorption_of_a_small_sphere_in_water_um2_per_um3": {"400 to 700 nm": 3.8, "700 to 1350 nm": 0.97}, "mean_interband_ε2_from_800_to_2500_nm": 102}, "ground_state": {"method": "r²SCAN", "program": "dft", "energy_above_hull_meV_per_atom": 87, "magnetic_order": "none"}, "notes_on_the_results": {"notes": ["The free electrons' plasma energy is 7.47 eV (8.3 along b, 7.3 at 32° from a and 6.7 at 41° from c). The plasmon is given for light polarised in the direction in which the crystal conducts best. With the transitions between bands, the lowest plasmon lies at 11.52 eV, where that polarisation's ε₁ rises through zero and ε₂, with the free electrons' part, is 0.11.", "For light polarised in the direction in which the crystal conducts best, the ε₂ of the transitions between bands is already over 1 at 0.3 eV, the lowest energy that is looked at, so no onset is given. But it falls under 1 higher up. Counting only energies below 5 eV, it stays there longest from 4.64 eV, and that stretch lasts up to 20 eV, as far as is looked. A clear window, in which it stays under 1 just above the plasmon, is looked for only where the plasmon lies under 5 eV.", "At 633 nm, depending on the polarisation, the reflectance runs from 86 to 93%, a contrast of 7 points.", "The absorption of a small sphere of it in water has no strong, clear peak between 0.5 and 5 eV, but rises to 65 μm² per μm³ by 5 eV. The sphere's plasmon needs ε₁ near −3.5 and a small ε₂."]}, "run_times": {"this_property": ["r²SCAN single point with independent-particle optics (9 atoms, 320 k-points, 160-point k-mesh for the optics, 127 bands, k·p interpolation between the k-points): 48 s on 16 vCPUs (AMD EPYC)."]}}